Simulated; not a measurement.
{"formula": "YAuSe2", "space_group": "Ima2", "property": "elastic stiffness", "method": {"name": "r²SCAN, from the stresses under strains of about 1% with the atoms relaxed, at 0 K", "program": "dft", "known_error": "In our tests of r²SCAN on semiconductors and insulators without moments, the bulk modulus was typically 6% from the measured one (167 crystals), and the shear modulus 4%, mostly too high (57)."}, "notes": ["The constants are the independent ones, in Voigt's notation, with x along a and y in the plane of a and b.", "The first three moduli are a polycrystal's, as Hill's means of Reuss's and Voigt's bounds, and they give the sound speeds and the Debye temperature. The hydrostatic bulk modulus is a single crystal's, in the limit of zero pressure. The minimum conductivity is Cahill's estimate of what vibrations alone would carry in the same solid fully disordered, at high temperature, and isn't the crystal's.", "An elastically stable crystal can still have unstable vibrations.", "The values leave out spin–orbit coupling."], "caution": "The crystal's structure or ground state is in some doubt; see the notes after the results.", "structure": {"cell": {"a": 7.841, "b": 3.903, "c": 12.495}, "sites": [["Y", "4b", 0.25, 0.0148, 0], ["Au", "4a", 0, 0, 0.1957], ["Se", "4a", 0, 0, 0.4237], ["Se", "4b", 0.25, 0.6041, 0.1844]], "relaxed_in": "r²SCAN", "starting_structure": "a calculated one from the Alexandria database"}, "values": {"bulk_modulus_GPa": 51.7, "shear_modulus_GPa": 26.3, "young_modulus_GPa": 67.6, "poisson_ratio": 0.28, "elastically_stable": true, "elastic_constants_GPa": {"C11": 128, "C12": 45.6, "C13": 24.1, "C22": 116, "C23": 26.5, "C33": 62.5, "C44": 11.2, "C55": 20.5, "C66": 48.8}, "density_g_per_cm3": 7.71, "hydrostatic_bulk_modulus_GPa": 48.0, "bulk_modulus_bounds_GPa": [48.0, 55.4], "shear_modulus_bounds_GPa": [22.6, 30.1], "universal_anisotropy_index": 1.8, "bulk_over_shear_modulus": 1.96, "young_moduli_along_x_y_z_GPa": [106, 94.4, 54.7], "linear_compressibilities_along_x_y_z_per_TPa": [3.95, 4.16, 12.7], "longitudinal_sound_speed_km_per_s": 3.36, "transverse_sound_speed_km_per_s": 1.85, "mean_sound_speed_km_per_s": 2.06, "debye_temperature_K": 213, "minimum_lattice_thermal_conductivity_W_per_m_K": 0.47}, "ground_state": {"method": "r²SCAN", "program": "dft", "energy_above_hull_meV_per_atom": 88, "magnetic_order": "none"}, "notes_on_the_results": {"notes": ["The remaining notes are on the crystal's structure and ground state.", "Another structure of this formula, one built by analogy with a form of YAgSe₂, in space group Pnma, lies 32 meV per atom below the crystal.", "At its size, the gap in r²SCAN is typically 20 to 40% too narrow, by our tests, and can be under half the real one."]}, "run_times": {"this_property": ["r²SCAN relaxation in a fixed cell for the elastic constants, 6 runs (8 atoms, 96 k-points): from 11 s (5 steps) to 23 s (6 steps) on 16 vCPUs (Intel Xeon), summing to 1.9 min.", "r²SCAN relaxation in a fixed cell for the elastic constants (8 atoms, 96 k-points, 4 steps): 28 s on 4 vCPUs (Intel Xeon).", "Together these used 32 vCPU-minutes."]}}